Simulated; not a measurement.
{"formula": "Cr2Pd6Cu", "space_group": "Fmmm", "property": "magnetocrystalline anisotropy and orbital moments", "method": {"name": "r²SCAN with spin–orbit coupling, in the projected form, by second variation, summed by tetrahedra", "program": "dft", "known_error": "On 20 ferromagnetic metals in our tests, given their measured structures and orders, it had the measured easy direction for 16 and the anisotropy constant within a factor of two for 10, but another order can reverse its sign. r²SCAN has no unique form for spins that can tilt. On 60 random magnets with small cells, in the DFT code but with smearing, older PAW data and coarser k-meshes, the spin–orbit part in its multicollinear form, which we trust less, differed from the projected form's by a median of 21%, and had the other sign for 6. In the projected form, second variation came within 10% of self-consistent runs for 56 of the 58 of those that had both."}, "notes": ["In the calculated order, spins are opposed in all of the Cr–Cr pairs at 2.81 Å and in none at 3.86 Å. The real crystal's pattern can be another.", "The anisotropy is for 0 K, and includes the dipolar energy. We haven't tested the orbital moments against measurements.", "An element's sites are numbered as they come in the structure.", "The remaining notes are on the crystal's structure and ground state.", "r²SCAN puts the magnetic metals Cr, Fe and Co too low in energy beside many of their compounds, so one that has been made can seem unstable, most of all where that element is among its competing phases.", "r²SCAN can give a metal moments that are too large, or that the real one lacks, and can choose the wrong order."], "structure": {"cell": {"a": 3.918, "b": 11.21, "c": 11.745}, "sites": [["Cr", "8i", 0, 0, 0.3357], ["Pd", "8h", 0, 0.3403, 0], ["Pd", "16m", 0, 0.1596, 0.1662], ["Cu", "4a", 0, 0, 0]], "relaxed_in": "r²SCAN", "starting_structure": "a calculated one from the Alexandria database"}, "values": {"anisotropy_constant_MJ_per_m3": 0.68, "anisotropy_energy_meV_per_magnetic_atom": 0.28, "easy_axis": "b", "hard_axis": "a", "direction_is_clear_of_the_k_point_error": true, "orbital_moments_μB": {"spins along b": {"Cr": 0.009, "Pd2": 0.009}, "spins along c": {"Cr": 0.025, "Pd2": 0.017}}}, "ground_state": {"method": "r²SCAN", "program": "dft", "energy_above_hull_meV_per_atom": 10, "magnetic_order": "antiferromagnetic"}, "notes_on_the_results": {"notes": ["Spin–orbit coupling is added to the collinear state by second variation. In r²SCAN the spin moments within atomic spheres are Cr ±3.13 μB.", "The easiest direction is b. Spins along c cost 0.276 meV per magnetic atom more, and along a, the hardest, 0.448. The barrier between the first two is K = 0.68 MJ/m³, to within about 0.03 from the k-points and how they are summed.", "In meV per magnetic atom, the energy along c less that along b is made of +0.228 from spin–orbit coupling in second variation with smearing, +0.022 from removing the smearing and +0.026 from the dipolar fields between the atoms (without a sample's shape). Half the change in each element's spin–orbit energy is Cr +0.120, Pd +0.070, Cu +0.031. That splits what two elements cause together equally between them, and would add up to the first part if second order were exact.", "Orbital moments are means over a site's atoms, projected on orthogonalised (Löwdin) atomic orbitals, in second variation, and positive where parallel to the atom's spin.", "The dipolar part is summed over the spin density of the run without spin–orbit coupling. It leaves out each atom's field on itself, taking an atom to be all the points that lie nearest to it.", "In its projected form, r²SCAN sees the spin density only along the direction that is being tested, so a tilt of the spins away from that direction has no exchange field.", "The finest k-mesh has 1,728 points. The directions' energies are summed on it by tetrahedra, which have no smearing but converge more slowly with the k-mesh. The density, the spin and orbital moments and the elements' shares have a Gaussian smearing of 0.1 eV. The PAW data and the cutoff, of 528 eV, are the defaults of the DFT code."]}, "run_times": {"this_property": ["r²SCAN single point (18 atoms, 216 k-points, spin-polarised): 43 s on 8 vCPUs (Intel Xeon).", "NumPy and SciPy, dipolar sum over the spin density: 10 s on 8 vCPUs (Intel Xeon).", "r²SCAN single point with force-theorem magnetic anisotropy, continued from the converged state (18 atoms, 216 k-points, 1,728-point k-mesh for the non-self-consistent bands, spin-polarised): 15 min on 8 vCPUs (Intel Xeon).", "Together these used 2.1 vCPU-hours."]}}